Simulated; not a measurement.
{"formula": "Ca2ZnN2", "space_group": "C2/m", "property": "effective masses", "method": {"name": "r²SCAN without spin–orbit coupling or phonons, as the bare bands' conductivity masses, averaged over each edge's carriers at 300 K", "program": "The DFT code and BoltzTraP2 26.3.1", "known_error": "In our tests against HSE06 with spin–orbit coupling, r²SCAN's mean masses were 8% off for the electrons of 12 semiconductors and 13% off for the holes of nine, which were mostly too light."}, "notes": ["A carrier's mass is the harmonic mean over directions.", "The distance to the next band is the least at one k-point, among the states within 0.1 eV of the edge."], "structure": {"cell": {"a": 11.145, "b": 4.897, "c": 7.097, "beta": 122.49}, "sites": [["Ca", "4i", 0.0483, 0, 0.2596], ["Ca", "4i", 0.333, 0, 0.9421], ["Zn", "4i", 0.3606, 0, 0.3704], ["N", "4i", 0.1794, 0, 0.0918], ["N", "4i", 0.4653, 0, 0.6912]], "relaxed_in": "r²SCAN", "starting_structure": "a calculated one from the Alexandria database"}, "values": {"electron_mass_mₑ": 0.31, "electron_masses_by_direction_mₑ": {"at 11° from the normal to the bc plane": 0.23, "at 11° from c": 0.29, "along b": 0.5}, "electron_density_of_states_mass_mₑ": 0.3, "effective_density_of_conduction_states_at_300_K_per_cm3": 4.2e+18, "conduction_bottom_at": "Γ", "distance_to_the_next_conduction_band_eV": 1.93, "hole_mass_mₑ": 1.4, "hole_masses_by_direction_mₑ": {"at 10° from a": 0.64, "at 10° from the normal to the ab plane": 2.0, "along b": 7.6}, "hole_density_of_states_mass_mₑ": 2.4, "effective_density_of_valence_states_at_300_K_per_cm3": 9.5e+19, "valence_top_at": "Γ", "distance_to_the_next_valence_band_eV": 0.24}, "ground_state": {"method": "r²SCAN", "program": "dft", "energy_above_hull_meV_per_atom": 100, "magnetic_order": "none"}, "notes_on_the_results": {"notes": ["The remaining notes are on the crystal's structure and ground state.", "The crystal lies 100 meV per atom above another structure of this formula, a measured one (COD 1005002) in space group I4/mmm.", "At its size, the gap in r²SCAN is typically 20 to 40% too narrow, by our tests, and can be under half the real one."]}, "run_times": {"this_property": ["r²SCAN single point with band energies, 5 runs (10 atoms, 160 k-points): from 8 s (bands at 106 k-points) to 19 s (bands at 320 k-points) on 16 vCPUs (Intel Xeon), summing to 56 s.", "BoltzTraP2, band interpolation and Boltzmann transport (10 atoms, 4 bands, 620 irreducible k-points): 9 s on 4 vCPUs (AMD EPYC).", "Together these used 16 vCPU-minutes."]}}